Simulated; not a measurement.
{"formula": "PmF3", "space_group": "I4/mmm", "property": "Bader charges", "method": {"name": "r²SCAN, with Bader's analysis of the density", "program": "our DFT code", "known_error": "In our tests on ten compounds of lanthanides with 4f in the core, our DFT code's charge on the lanthanide was 0.03 to 0.08 e higher than VASP's, and no other element's differed by more."}, "notes": ["A Bader charge is not an oxidation state: in a salt it's usually smaller, and in an alloy it also counts how the atoms share the space.", "Our own script averages the atoms' charges, and gives any maximum of the density on a bond between two like atoms of a non-metal or metalloid to those atoms.", "The remaining notes are on the crystal's structure and ground state.", "Pm is calculated as trivalent, with its 4f electrons held in the core, so their moment and levels are left out. Its PAW file is pslibrary's, regenerated with an added f projector that was set by agreement with VASP.", "The gap in r²SCAN is usually too narrow, but the 4f levels that are left out, above all Pr's and Tb's, can really lie inside a wide gap, and make the real one narrower still."], "caution": "The crystal's structure or ground state is in some doubt; see the notes after the results.", "values": {"mean_charges_e": {"Pm": 2.44, "F": -0.81}, "mean_basin_volumes_Å3": {"Pm": 14.4, "F": 10.3}}, "structure": {"cell": {"a": 3.724, "c": 6.511}, "sites": [["Pm", "2a", 0, 0, 0], ["F", "2b", 0, 0, 0.5], ["F", "4d", 0, 0.5, 0.25]], "relaxed_in": "r²SCAN", "starting_structure": "a calculated one from the Materials Project"}, "ground_state": {"method": "r²SCAN", "program": "our DFT code", "energy_above_hull_meV_per_atom": 186, "magnetic_order_without_4f_moments": "none"}, "notes_on_the_results": {"notes": ["The remaining notes are on the crystal's structure and ground state.", "The crystal lies 186 meV per atom above another structure of this formula, one built by analogy with a form of SmF₃, in space group Pnma."]}, "run_times": {"this_property": ["Our DFT code, r²SCAN single point with Bader charges (4 atoms, 800 k-points): 6 s on 4 vCPUs (Intel Xeon)."]}}